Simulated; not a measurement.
{"formula": "FeGe2O4", "space_group": "Imma", "property": "relaxed structure and formation energy", "method": {"name": "r²SCAN+U (U = 2.5 eV on Fe)", "program": "dft", "known_error": "On oxides and halides with a U in our tests, it missed measured formation enthalpies by 0.03 eV per atom and volumes by 1% on average. Its competing phases and elements may have used one too. Put on one zero, their energies agreed within 0.13 meV per atom in nine of ten, but about one magnetic run in fifty ended in another state."}, "notes": ["A learned potential took the relaxation's first steps, and DFT finished it. No distortion of lower symmetry was looked for, except any that an order of spins or orbitals brings, so the crystal may be unstable against one.", "The hull is built from a list of measured and predicted phases of these elements, in the same method. Most of those were relaxed by a learned potential and then loosely by DFT, which in a few left the potential's cell as it was.", "The energies of the metals with a U, and of O₂, F₂ and Cl₂, each have a shift that is fitted to measured formation enthalpies.", "A label such as Ge1 counts that element's sites, in the structure's order.", "The formation energy is relative to Fe's fitted energy, diamond Ge and O₂'s fitted energy.", "Our list of phases has no other structure of this formula, so none was compared.", "In our tests on oxides, the gap in r²SCAN with a U missed measured ones by 0.5 eV on average, and was about as often too wide as too narrow.", "r²SCAN+U can choose the wrong magnetic order, or give one to a crystal that really has none.", "With a U, an order of the d orbitals can distort a crystal far more than it really does."], "caution": "Some of these results are doubtful; see the notes after them.", "values": {"formation_energy_eV_per_atom": -1.283, "energy_above_hull_meV_per_atom": 397, "band_gap_eV": 0.99, "gap_is_direct": false, "least_direct_gap_eV": 1.4, "density_g_per_cm3": 5.31, "volume_Å3_per_atom": 11.84, "magnetic_order": "antiferromagnetic", "kind_of_order_is_decided_in_this_method": true, "net_moment_μB_per_formula_unit": 0.0, "dimensions_of_bonding": 3, "is_polar": false, "nearest_neighbours_Å": {"Ge–O": 1.85, "Fe–O": 2.03}, "neighbours": {"Fe": "4 O (2 at 2.03 and 2 at 2.14 Å) [FeO₄ tetrahedron, angles 89 to 116°]", "Ge1": "6 O (2 at 1.85 and 4 at 1.99 Å) [GeO₆ octahedron, angles 82 to 98°]", "Ge2": "6 O (4 at 2.22 and 2 at 2.31 Å) [GeO₆ octahedron, angles 75 to 105°]", "O1": "3 Ge (1 at 1.85 and 2 at 2.22 Å) and 1 Fe at 2.03 Å", "O2": "3 Ge (2 at 1.99 and 1 at 2.31 Å) and 1 Fe at 2.14 Å"}, "shortest_distances_of_other_pairs_Å": {"Ge–Ge": 2.99, "Fe–Ge": 3.49, "Fe–Fe": 3.59}, "lowest_mixture_of_other_formulas": [{"formula": "Fe2GeO4", "space_group": "Fd-3m", "share_of_atoms": 0.5, "formation_energy_eV_per_atom": -1.718, "structure_is_from": "the Materials Project"}, {"formula": "GeO2", "space_group": "P4_2/mnm", "share_of_atoms": 0.429, "formation_energy_eV_per_atom": -1.917, "structure_is_from": "the Materials Project"}, {"formula": "Ge", "share_of_atoms": 0.071}], "energy_above_that_mixture_meV_per_atom": 397}, "structure": {"cell": {"a": 5.988, "b": 5.997, "c": 9.229}, "sites": [["Fe", "4e", 0, 0.25, 0.6431], ["Ge", "4a", 0, 0, 0], ["Ge", "4c", 0.25, 0.25, 0.25], ["O", "8h", 0, 0.0131, 0.7996], ["O", "8i", 0.2192, 0.25, 0.0003]], "relaxed_in": "r²SCAN+U (U = 2.5 eV on Fe)", "before_relaxation": {"source": "a calculated one from the Open Quantum Materials Database", "space_group": "I4_1/amd", "origin_choice": 2, "cell": {"a": 6.229, "c": 8.601}, "sites": [["Fe", "4a", 0, 0.75, 0.125], ["Ge", "8d", 0, 0, 0.5], ["O", "16h", 0, 0.0228, 0.2577]]}}, "notes_on_the_results": {"notes": ["The crystal's relaxation began in space group I4_1/amd with 14 atoms in the primitive cell, and didn't keep that symmetry.", "Through its 4 O, Fe shares corners with 12 Ge. Through its 6 O, each Ge shares edges with 6 Ge, and corners with 6 Fe.", "Against the structure on which the magnetic orders were first compared, the lowest one's relaxation shifts atoms by up to 0.26 Å.", "Occupations of the d shells' natural orbitals, out of 1 for each spin, with U = 2.5 eV on Fe: Fe, majority 1.00 × 3, 0.99 × 2 and minority 0.99, 0.09, 0.08, 0.06, 0.04.", "The electrons with a U may settle in several states, and this is the lowest that a search found in this cell. The orbitals with a U have less symmetry than the starting structure, and the atoms were free to follow.", "The band gap is indirect, from a point near k = (0, 0.27, 1) to Γ. The least direct gap lies at the zone-boundary point k = (0, 0.5, 0.5). Here k is in the reciprocal axes of the conventional cell."]}, "run_times": {"relaxation_and_ground_state": ["The learned potential PET-OMat, first guess at the structure, which DFT may not use (14 atoms): 9 s on 4 vCPUs (Intel Xeon).", "r²SCAN+U single point, 17 runs (spin-polarised): from 10 s (14 atoms, 72 k-points) to 1.7 min (14 atoms, 200 k-points, light settings) on 4 vCPUs (AMD EPYC), summing to 9.5 min.", "r²SCAN+U single point, 31 runs (spin-polarised): from 10 s (28 atoms, 64 k-points, light settings) to 2.1 min (28 atoms, 120 k-points) on 16 vCPUs (AMD EPYC), summing to 19 min.", "r²SCAN+U search for the lowest filling of the orbitals, 4 runs (spin-polarised, light settings): from 62 s (14 atoms, 16 k-points) to 4.1 min (28 atoms, 8 k-points) on 4 vCPUs (AMD EPYC), summing to 9.6 min.", "r²SCAN+U relaxation, 13 runs (spin-polarised): from 11 s (14 atoms, 5×5×5 k-mesh, 2 steps) to 5.6 min (56 atoms, 60 k-points, 17 steps) on 16 vCPUs, summing to 20 min.", "r²SCAN+U single point, 3 runs (14 atoms): from 12 s (5×5×5 k-mesh, light settings) to 23 s (72 k-points, spin-polarised) on 4 vCPUs (AMD EPYC), summing to 53 s.", "r²SCAN+U single point with band energies, 3 runs (14 atoms, 245 k-points, spin-polarised): from 17 s (bands at 29 k-points) to 30 s (bands at 154 k-points) on 16 vCPUs (AMD EPYC), summing to 70 s.", "Together these used 12 vCPU-hours."]}}